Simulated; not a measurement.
{"formula": "In2(HPO3)3", "space_group": "P6_3/m", "property": "orbital make-up of the electronic states", "method": {"name": "r²SCAN, with Löwdin's projections of the states", "program": "our DFT code", "known_error": "In our tests on 61 crystals, our DFT code and VASP agreed within 0.05 eV on a centre and 1 point on a share nine times in ten, but another choice of orbitals often changes a share by 10 to 60% of itself, and typically moves a centre by 0.1 eV, or by 0.3 for an early metal's d and 0.7 for a metal's p."}, "notes": ["Our DFT code projects the states on free atoms' orbitals, made orthogonal by Löwdin's method, and our own script averages over energy, so counts and shares are approximate.", "A shell's centre is the mean energy of the middle 80% of its filled states, over all its element's atoms, and its marks are the means around their 10% and 90% points. Its count includes its share of the bonds, so a formally empty shell has one too.", "What a shell has below the lowest energy that is counted, as in the 2s bands of N, O and F, is left out, so its count can be short.", "Energies are from the valence-band top, and states are counted down to −12 eV, or −17 for In 5s. A shell may have gaps between its marks, so its centre is a mean and needn't be a level. Weight in a distant band can pull a mark far out, and the centre too.", "The shares of the highest filled and the lowest empty state are means over any states that are degenerate with them. Those within 0.3 eV can differ, since a flatter band nearby can outweigh that state.", "The rest of the states lies in shells that aren't named, such as most elements' outer s, or in no orbital, as between the atoms.", "These states are calculated without spin–orbit coupling, which would split In 5p.", "The remaining notes are on the crystal's structure and ground state.", "The gap in r²SCAN is typically 20 to 30% too narrow, by our tests."], "structure": {"cell": {"a": 8.318, "c": 7.731}, "sites": [["In", "4f", "1/3", "2/3", 0.0432], ["H", "6h", 0.0293, 0.1863, 0.25], ["P", "6h", 0.3483, 0.0404, 0.25], ["O", "6h", 0.1301, 0.5073, 0.25], ["O", "12i", 0.1508, 0.7292, 0.5844]], "relaxed_in": "r²SCAN", "starting_structure": "a measured one from the Crystallography Open Database"}, "values": {"filled_shells": {"In 5s": {"electrons_per_atom": 0.5, "centre_eV": -5.77, "lower_mark_eV": -8.5, "upper_mark_eV": -2.2}, "In 5p": {"electrons_per_atom": 0.8, "centre_eV": -3.98, "lower_mark_eV": -7.2, "upper_mark_eV": -1.2}, "H 1s": {"electrons_per_atom": 1.0, "centre_eV": -3.27, "lower_mark_eV": -7.7, "upper_mark_eV": -0.4}, "P 3p": {"electrons_per_atom": 1.4, "centre_eV": -4.67, "lower_mark_eV": -6.7, "upper_mark_eV": -2.7}, "O 2p": {"electrons_per_atom": 5.0, "centre_eV": -2.14, "lower_mark_eV": -5.7, "upper_mark_eV": -0.3}}, "shares_within_0.3_eV_of_the_valence_band_top_percent": {"O 2p": 95, "H 1s": 1, "In 5p": 1, "the rest": 2}, "shares_within_0.3_eV_of_the_conduction_band_bottom_percent": {"In 5s": 51, "O 2p": 11, "H 1s": 5, "P 3p": 5, "In 5p": 1, "the rest": 26}, "shares_of_the_highest_filled_state_percent": {"O 2p": 98, "the rest": 1}, "shares_of_the_lowest_empty_state_percent": {"In 5s": 52, "O 2p": 11, "H 1s": 8, "P 3p": 2, "the rest": 28}}, "ground_state": {"method": "r²SCAN", "program": "our DFT code", "energy_above_hull_meV_per_atom": 0, "magnetic_order": "none"}, "run_times": {"this_property": ["Our DFT code, r²SCAN single point with density of states (34 atoms, 4×4×4 k-mesh, 448-point k-mesh for the density of states): 28 s on 16 vCPUs (AMD EPYC)."]}}